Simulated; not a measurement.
{"material": "amorphous Nd₂Zr₂O₇ on 4H-SiC", "family": "amorphous insulators on GaN and silicon carbide", "design": {"channel": "4H-SiC", "host": "Nd", "guest": "Zr", "share": 0.5, "nitrogen": 0}, "what": "band alignment of amorphous Nd₂Zr₂O₇ on 4H-SiC(0001)", "method": "The line-up is the mean of 10 stacks in r²SCAN, and the insulator's edges are the median of 6 vibrating cells in dielectric-dependent PBE0. All were quenched with the learned potential PET-MAD. The channel's edges are HSE06's, with spin–orbit coupling. The code is our DFT code, but for the channel's lattice and spin–orbit shift and the permittivity, which are VASP's. The interfaces are abrupt, with no interlayer. A stack has a gap if r²SCAN gives it over 0.3 eV at its one k-point. The others are averaged in, and the barriers are unsound if they are the majority. The optical permittivity is from r²SCAN in VASP.", "check_against_measurements": {"summary": "Barriers for holes were compared with 18 photoemission values from three groups, mostly of simple oxides on GaN. A change of insulator within one group's values was 0.63 eV off, against 1.03 eV for predicting no change, but among the metal oxides alone it was hardly better than predicting no change. Barriers for electrons failed the same check (1.6 eV off, no better than no change), and oxynitrides, the interface's own dipole and the other properties are unchecked.", "properties": {"barrier for holes": {"bar": "missed, with an error in a change of 0.63 eV, where 0.5 was allowed and predicting no change gives 1.03", "least_change_taken_as_resolved": "0.65 eV"}}, "failed": {"barrier for electrons": "an error in a change of 1.63 eV, against a bar of 0.50 and 1.60 for predicting no change"}}, "known_limit": "Against 12 measured cases on GaN and SiC, ten of this method's conduction edges were within about 0.8 eV, as often high as low. MgO's was about 3 eV too low, and that of an oxide of Al and Ti 1.5 eV too high. So a change in the barrier for electrons between insulators was no better than predicting none. Where our DFT code holds a lanthanide's 4f shell in the core, it uses pslibrary's PAW files with an added f projector. That projector was set by agreement with VASP, so a repeat in VASP isn't wholly independent.", "caveats": ["The learned potential treated Nd as La. DFT has Nd with its 4f shell in the core, so the edges leave out any 4f levels.", "By our own rule, a cell is partly crystallised if its cations' strongest Bragg peak is over half a perfect crystal's. Glassy ones have 0.15 to 0.4 of it, and some lie between.", "The hybrid's gaps of these glasses can miss those of real films by about 2 eV either way. Silica's is 9.9 eV against a measured 8.9 (Afanas'ev and Stesmans, 2000), and MgO's barriers on GaN are 2.3 eV for holes and 0.1 for electrons, against a measured 1.2 and 2.8 (Supardan and colleagues, 2019)."], "percent_of_stacks_with_a_gap": 100.0, "channel_gap_ev": 3.137, "values": {"electron_barrier_ev": 0.324, "hole_barrier_ev": 2.079, "insulator_gap_ev": 5.54, "density_g_cm3": 5.946, "optical_permittivity": 4.199}, "standard_errors_of_sampling": {"electron_barrier_ev": 0.187, "hole_barrier_ev": 0.194, "insulator_gap_ev": 0.072, "density_g_cm3": 0.079, "optical_permittivity": 0.052}, "partly_crystallised_but_counted_with_the_rest": {"stacks": "1 of 10", "cells_of_the_glass": "0 of 6"}, "definitions": "The barrier for holes is the channel's valence edge less the insulator's, and that for electrons is the insulator's conduction edge less the channel's. By our own rule, the glass's valence edge passes over one filled level for every 20 anions, which in oxides usually puts it 0.2 to 0.7 eV under the highest, and with nitrogen can put it further. Its conduction edge passes over up to as many empty levels that are spread over fewer than ten atoms.", "run_times": ["r²SCAN and HSE06 on the channel's crystal in our DFT code (8 atoms): 8 s on 16 vCPUs (Intel Xeon).", "melt, quench and vibrations of the glass with PET-MAD, 6 runs (99 atoms): 1,212 to 2,314 s each on 4 vCPUs (AMD EPYC, Intel Xeon).", "r²SCAN relaxation of the glass in our DFT code, 6 runs (99 atoms): 131 to 801 s each on 16 vCPUs (AMD EPYC, Intel Xeon).", "levels of the glass in our DFT code, once with HSE06 and twice with dielectric-dependent PBE0, 6 runs (99 atoms): 216 to 398 s each on 16 vCPUs (AMD EPYC).", "melt and quench of the insulator on the channel with PET-MAD, 10 runs (268 atoms): 650 to 2,106 s each on 16 vCPUs (AMD EPYC, Intel Xeon).", "r²SCAN relaxation of the stack in our DFT code, 10 runs (364 atoms): 235 to 566 s each on 16 vCPUs (AMD EPYC, Intel Xeon)."]}